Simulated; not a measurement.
{"formula": "Cs2HgCl4", "space_group": "Pnma", "property": "relaxed structure and ground state", "method": {"name": "MS2", "program": "VASP 6.6.1", "in_general": "The crystal is relaxed with density functional theory in VASP, a plane-wave PAW code, using MS2, a meta-GGA functional, with spin. DFT starts from a learned potential's guess (PET-MAD or PET-OMat) where that lies near the starting structure, and from the starting structure too where the guess goes far. A few collinear magnetic orders are tried wherever a moment survives, and the relaxation keeps the starting symmetry unless such an order lowers it. All this is at 0 K, for perfectly ordered crystals, without zero-point energy, spin–orbit coupling, a Hubbard U or long-range dispersion forces. VASP gives the energies, forces and stresses, and our own optimiser moves the atoms and the cell, with the stress corrected for the finite cutoff. In our tests, runs on one structure settled in states up to 0.17 eV per atom apart, and volumes were up to 8% too small."}, "values": {"volume_Å3_per_atom": 37.2, "density_g_per_cm3": 3.88, "formation_energy_eV_per_atom": -1.54, "band_gap_eV": 3.42, "least_direct_gap_eV": 3.42, "magnetic_order": "none"}, "structure": {"cell": {"a": 9.924, "b": 7.596, "c": 13.816}, "sites": [["Cs", "4c", 0.0167, 0.25, 0.1785], ["Cs", "4c", 0.385, 0.25, 0.9287], ["Hg", "4c", 0.2876, 0.25, 0.5746], ["Cl", "4c", 0.0346, 0.25, 0.918], ["Cl", "4c", 0.1807, 0.25, 0.4072], ["Cl", "8d", 0.174, 0.5118, 0.6499]], "relaxed_in": "MS2", "starting_structure": "a calculated one from the Materials Project", "before_relaxation": {"space_group": "Pnma", "cell": {"a": 9.948, "b": 7.573, "c": 13.672}, "sites": [["Cs", "4c", 0.0157, 0.25, 0.1773], ["Cs", "4c", 0.3851, 0.25, 0.9252], ["Hg", "4c", 0.2881, 0.25, 0.5756], ["Cl", "4c", 0.0354, 0.25, 0.9144], ["Cl", "4c", 0.1788, 0.25, 0.4069], ["Cl", "8d", 0.1754, 0.5139, 0.6519]]}}, "notes_on_the_results": {"notes": ["Relaxed Cs₂HgCl₄: space group Pnma, 28 atoms in the primitive cell, 37.20 Å³ per atom, 3.88 g/cm³", "Neighbours: Cs1 has 9 Cl (7 at 3.53 to 3.60 and 2 at 4.06 Å). Cs2 has 8 Cl at 3.48 to 3.86 Å. Hg has 4 Cl (1 at 2.45, 2 at 2.51 and 1 at 2.55 Å) [HgCl₄ tetrahedron, angles 101 to 117°]. Cl1 has 1 Hg at 2.45 Å and 4 Cs (1 at 3.48, 1 at 3.60 and 2 at 4.06 Å). Cl2 has 1 Hg at 2.55 Å and 5 Cs at 3.54 to 3.86 Å. Cl3 has 1 Hg at 2.51 Å and 4 Cs at 3.53 to 3.65 Å. The shortest Cs–Hg distance is 4.00 Å.", "Formation energy: −1.540 eV per atom, from bcc Cs (space group Im-3m), solid Hg (space group R-3m) and Cl₂ molecules.", "Magnetism: no moments survive from a start with parallel spins.", "Band gap (MS2): 3.42 eV, direct, at Γ."]}, "run_times": {"this_calculation": ["The learned potential PET-MAD, first guess at the structure, which DFT may not use (28 atoms): 12 s on 4 vCPUs (AMD EPYC).", "VASP, MS2 single point (28 atoms, 8 k-points, spin-polarised, light settings): 7.9 min on 16 vCPUs (AMD EPYC).", "The learned potential PET-OMat, finite-difference Hessian to precondition DFT's relaxation, 2 runs (28 atoms): 11 to 12 s each on 4 vCPUs (AMD EPYC).", "VASP, MS2 relaxation, 2 runs (28 atoms): 14 min (8 k-points, 4 steps) and 23 min (24 k-points, 3 steps) on 16 vCPUs (AMD EPYC).", "VASP, MS2 single point with band energies (28 atoms, 12 k-points, bands at 32 k-points): 54 min on 16 vCPUs (AMD EPYC).", "Together these used 26 vCPU-hours."]}}